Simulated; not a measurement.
{"material": "amorphous SiO₂/largely crystalline HfO₂ with an oxide layer of 50% Ca and 50% Mg, at 10.9×10¹⁴ cations/cm²", "family": "thinner and thicker dipole layers between amorphous silica and largely crystalline hafnia", "design": {"dopant": "Ca", "codopant": "Mg", "share": 50, "cations": 12}, "added_cations_1e14_per_cm2": {"Ca": 5.44, "Mg": 5.44}, "method": "Learned potentials made this structure. NEP89 quenched the two films, and PET-MAD relaxed them, and then, with every mass set to 25 u, melted the middle of the stack at 5000 K, held it at 3200 K for 4.5 ps, cooled it to 1400 K in 9 ps and then to 100 K, and relaxed it. r²SCAN at 500 eV (PAW, Γ point, dipole correction) then relaxed it for up to 12 steps, towards 0.12 eV/Å. Atoms tagged 0 stayed where the potentials put them, and those tagged 2 moved as one body. The undoped stacks' and crystalline oxides' values were calculated beforehand in the DFT code, with the same PAW files. A threshold shift is the vacuum step of a blank, which is the same stack with a layer of HfO₂, less this stack's. The blank's layer has as many cations as this one. What HSE06 adds to the blank is taken from a blank with eight. No cell was tested for whether bonds still join the silica to the hafnia.", "check_against_measurements": "At this dose the method failed its check. With La, Al and Y, mean shifts from the blank were 0.37 V off, where predicting no shift gives 0.29, though the three came out in the measured order. From the stack with no layer, which wasn't the check's zero, they were 0.20 V off. The measured values were interpolated or scaled from other doses, and the other elements and quantities are unchecked at this one. No measured shift was compared for Ca. Measured with Mg alone, in other stacks: −0.2 V (Ritzenthaler et al., ICICDT 2015) and −0.5 V (Sato et al., VLSI Symposium 2008), both at unknown doses.", "limits": "There is no silicon channel, gate metal or fixed charge, and the layer was put at the interface by hand. The potentials have no explicit long-range electrostatics. PET-MAD's energies favour large dipoles more than r²SCAN's do, so it probably exaggerates differences between layers. The slab's free faces can set its gap. The melt's height is fixed by an assumed volume for each oxide, which the added thickness mostly repeats.", "note": "This is one small glass. Its step scatters from glass to glass by 0.6 to 1.2 V, depending on the layer, so only the mean of many is a prediction. A state's shares are as the DFT code divides it among the atoms, and another division would give other shares.", "zero_of_the_shifts": "The blank only adds HfO₂ to HfO₂, which should shift nothing, yet its vacuum step lies 0.41 ± 0.05 V from that of the stack with no layer, for an unknown cause. So the zero of these shifts is unsure by about that much, and those from the blank were mostly more negative than the measured ones.", "threshold_shift_of_all_cells_V": {"mean": -1.0, "standard_error": 0.08, "cells": 127, "mean_from_the_stack_with_no_layer": -0.579}, "r2SCAN": {"vacuum_step_hafnia_less_silica_eV": -1.251, "slab_gap_eV": 4.203, "highest_filled_state_shares": {"O": 0.95, "Si": 0.0, "Hf": 0.04, "Mg": 0.0, "Ca": 0.01}, "lowest_empty_state_shares": {"O": 0.45, "Si": 0.0, "Hf": 0.52, "Mg": 0.02, "Ca": 0.02}, "threshold_shift_V": -0.595, "largest_force_left_eV_per_angstrom": 0.079, "dopants": {"Ca": {"effective_coordination_number": 5.1, "oxygen_bond_angstrom": 2.361, "share_of_its_oxygens_on_Si": 0.36, "share_of_its_oxygens_on_Hf": 0.71}, "Mg": {"effective_coordination_number": 3.84, "oxygen_bond_angstrom": 1.979, "share_of_its_oxygens_on_Si": 0.4, "share_of_its_oxygens_on_Hf": 0.6}}, "Si_O_Si_bridges": 42, "oxygens_on_one_Si": 12, "O_O_bonds": 0}, "structure_from_the_learned_potentials": {"cell_angstrom": [10.5, 10.5, 29.0], "elements": "O O Si O O O O Si Si O O Si O O O Si O O Si Si Si O O Si O O O Si O O Si Si O O O O O Si Si O O O Si Si O O Si O O Si O O O O O O O O O Si O Si Si O O O O Si Si O O Si O Hf O Hf O Hf Hf O O Hf Hf O O O O Hf O O O O O O O Hf O Hf O Hf O Hf O O Hf O O Hf O O O Hf O Hf O O O O O Hf O O O Hf O O O O Hf Hf O Hf Hf Hf O O O Hf O O O O O Hf Mg O Ca O O Mg Mg O Mg Ca Ca O Mg Ca O Ca Ca O O O O Mg O O", "tags": "011101000101001110010010000011001100010010101110111010100001101011110111112211121121222211222112111112122111222222221111121112121221121222211222111111111111111111111111", "positions_angstrom": [[2.293, 9.936, 7.11], [7.485, 7.73, 13.176], [4.703, 7.429, 11.228], [2.016, 4.773, 12.135], [10.026, 10.475, 7.315], [8.799, 7.184, 10.797], [7.614, 9.796, 6.006], [3.198, 8.731, 6.516], [0.568, 2.601, 8.583], [4.288, 0.01, 12.877], [9.346, 1.275, 5.218], [3.827, 10.277, 11.37], [1.461, 1.271, 8.591], [9.196, 4.045, 5.35], [0.467, 3.95, 14.383], [5.2, 5.352, 9.202], [4.675, 6.837, 12.713], [6.15, 9.936, 8.162], [1.002, 10.329, 8.01], [6.788, 3.938, 11.51], [3.392, 6.002, 7.392], [3.493, 7.612, 7.669], [7.388, 5.414, 12.103], [0.441, 7.893, 5.716], [5.853, 1.203, 6.2], [0.282, 7.858, 7.357], [1.754, 5.787, 7.458], [6.083, 5.442, 6.658], [6.282, 7.732, 10.867], [4.886, 0.411, 10.322], [0.398, 6.431, 8.168], [9.341, 2.633, 6.139], [6.128, 4.361, 10.066], [0.994, 2.665, 12.166], [2.081, 8.043, 5.444], [0.166, 2.857, 7.041], [4.703, 9.292, 6.034], [0.991, 3.949, 11.119], [6.062, 10.117, 6.546], [10.09, 9.16, 5.134], [0.041, 6.31, 15.686], [6.029, 2.026, 8.661], [1.163, 6.471, 16.819], [9.2, 10.286, 5.91], [0.73, 9.631, 9.536], [1.324, 3.676, 9.554], [0.742, 10.261, 11.066], [9.614, 5.577, 7.572], [7.588, 0.569, 10.107], [1.693, 3.661, 13.359], [9.624, 2.36, 9.313], [6.267, 6.156, 8.1], [3.737, 8.689, 11.015], [4.55, 5.86, 6.191], [0.57, 9.481, 12.469], [10.116, 6.56, 5.204], [7.469, 5.895, 5.884], [5.995, 3.833, 6.661], [8.076, 2.392, 7.119], [6.145, 0.562, 9.345], [2.293, 0.383, 11.239], [9.087, 5.544, 5.995], [8.76, 1.656, 10.467], [3.85, 4.76, 8.362], [0.116, 6.816, 12.61], [10.082, 4.789, 11.18], [4.326, 6.314, 10.151], [10.211, 6.435, 11.114], [6.465, 2.39, 7.143], [8.021, 2.855, 11.302], [0.575, 6.656, 9.746], [7.476, 7.041, 11.703], [6.428, 4.491, 20.241], [8.196, 10.125, 19.321], [4.706, 0.569, 21.856], [8.198, 1.831, 23.435], [2.912, 1.73, 19.425], [0.955, 6.374, 19.753], [1.743, 3.373, 18.95], [6.444, 2.982, 23.864], [1.261, 5.199, 17.93], [7.188, 1.38, 16.72], [9.944, 4.417, 22.333], [7.556, 1.508, 18.945], [4.705, 5.819, 21.851], [9.951, 0.54, 23.809], [1.195, 0.574, 21.852], [4.7, 7.078, 23.432], [5.038, 5.14, 15.178], [6.135, 2.882, 15.738], [9.954, 8.232, 23.862], [8.201, 8.547, 22.049], [4.703, 8.546, 22.044], [6.239, 9.836, 20.16], [10.486, 4.552, 20.068], [4.699, 1.831, 23.435], [7.937, 8.246, 18.656], [4.688, 5.504, 19.679], [8.852, 10.428, 17.356], [5.83, 6.796, 14.305], [3.208, 7.018, 19.564], [1.196, 1.832, 23.434], [2.879, 9.68, 20.275], [1.195, 3.298, 22.042], [1.197, 7.082, 23.429], [1.588, 0.047, 17.719], [5.789, 3.385, 12.569], [7.868, 6.582, 19.76], [6.455, 0.541, 23.807], [4.698, 3.293, 22.04], [2.947, 5.789, 23.794], [9.951, 9.669, 22.336], [8.194, 5.824, 21.852], [2.946, 4.412, 22.33], [8.195, 3.297, 22.045], [1.19, 5.822, 21.849], [9.767, 7.124, 20.174], [2.96, 4.447, 20.188], [4.07, 9.38, 17.768], [0.178, 9.98, 16.304], [1.728, 9.124, 15.222], [2.948, 8.229, 23.86], [8.482, 3.083, 16.708], [4.467, 8.684, 19.526], [7.964, 5.451, 18.128], [6.449, 5.789, 23.808], [5.86, 7.137, 19.728], [6.448, 8.231, 23.866], [3.479, 1.014, 17.309], [6.454, 9.664, 22.338], [8.206, 0.574, 21.854], [1.279, 0.384, 19.685], [6.695, 4.591, 16.588], [6.447, 4.416, 22.335], [3.743, 0.557, 15.474], [9.946, 2.983, 23.862], [2.948, 0.54, 23.803], [8.2, 7.079, 23.436], [2.947, 2.981, 23.86], [0.261, 2.068, 19.103], [10.013, 9.951, 20.172], [1.2, 8.549, 22.038], [9.945, 5.79, 23.804], [2.951, 9.665, 22.335], [3.358, 8.47, 16.131], [7.498, 5.974, 15.369], [2.176, 0.605, 13.838], [2.687, 6.563, 16.274], [2.65, 3.006, 17.147], [5.247, 10.223, 14.548], [0.647, 8.13, 13.921], [9.585, 8.8, 15.069], [3.518, 4.762, 16.462], [8.75, 7.429, 16.714], [8.784, 3.339, 19.124], [5.386, 1.3, 17.72], [4.909, 3.315, 14.202], [9.355, 5.498, 13.947], [9.853, 0.724, 11.262], [5.44, 1.706, 19.959], [8.63, 9.995, 13.531], [0.145, 1.05, 15.174], [0.645, 7.626, 17.855], [5.035, 4.868, 17.8], [5.102, 8.329, 15.177], [10.221, 2.815, 15.757], [2.963, 3.055, 14.092], [7.056, 0.3, 15.044]]}, "structure_after_r2SCAN": {"cell_angstrom": [10.5, 10.5, 29.0], "elements": "O O Si O O O O Si Si O O Si O O O Si O O Si Si Si O O Si O O O Si O O Si Si O O O O O Si Si O O O Si Si O O Si O O Si O O O O O O O O O Si O Si Si O O O O Si Si O O Si O Hf O Hf O Hf Hf O O Hf Hf O O O O Hf O O O O O O O Hf O Hf O Hf O Hf O O Hf O O Hf O O O Hf O Hf O O O O O Hf O O O Hf O O O O Hf Hf O Hf Hf Hf O O O Hf O O O O O Hf Mg O Ca O O Mg Mg O Mg Ca Ca O Mg Ca O Ca Ca O O O O Mg O O", "tags": "011101000101001110010010000011001100010010101110111010100001101011110111112211121121222211222112111112122111222222221111121112121221121222211222111111111111111111111111", "positions_angstrom": [[2.293, 9.936, 7.11], [7.54, 7.808, 13.049], [4.727, 7.435, 11.173], [2.084, 4.795, 12.057], [10.026, 10.475, 7.315], [8.825, 7.174, 10.7], [7.614, 9.796, 6.006], [3.198, 8.731, 6.516], [0.568, 2.601, 8.583], [4.36, -0.13, 12.808], [9.346, 1.275, 5.218], [3.855, 10.226, 11.309], [1.461, 1.271, 8.591], [9.196, 4.045, 5.35], [0.651, 4.0, 14.352], [5.215, 5.329, 9.194], [4.718, 6.936, 12.689], [6.15, 9.936, 8.162], [1.002, 10.329, 8.01], [6.825, 3.948, 11.458], [3.392, 6.002, 7.392], [3.493, 7.612, 7.669], [7.386, 5.449, 12.045], [0.441, 7.893, 5.716], [5.853, 1.203, 6.2], [0.282, 7.858, 7.357], [1.754, 5.787, 7.458], [6.083, 5.442, 6.658], [6.296, 7.737, 10.766], [4.901, 0.415, 10.297], [0.398, 6.431, 8.168], [9.341, 2.633, 6.139], [6.187, 4.339, 10.001], [1.038, 2.688, 12.119], [2.081, 8.043, 5.444], [0.166, 2.857, 7.041], [4.703, 9.292, 6.034], [1.028, 3.974, 11.084], [6.062, 10.117, 6.546], [10.09, 9.16, 5.134], [0.274, 6.454, 15.479], [6.029, 2.026, 8.661], [1.368, 6.563, 16.651], [9.2, 10.286, 5.91], [0.742, 9.625, 9.524], [1.326, 3.698, 9.517], [0.777, 10.265, 11.048], [9.614, 5.577, 7.572], [7.604, 0.584, 10.104], [1.814, 3.67, 13.278], [9.63, 2.358, 9.304], [6.267, 6.156, 8.1], [3.74, 8.663, 10.874], [4.55, 5.86, 6.191], [0.601, 9.481, 12.438], [10.116, 6.56, 5.204], [7.469, 5.895, 5.884], [5.995, 3.833, 6.661], [8.076, 2.392, 7.119], [6.163, 0.566, 9.338], [2.334, 0.371, 11.215], [9.087, 5.544, 5.995], [8.78, 1.663, 10.467], [3.85, 4.76, 8.362], [0.137, 6.863, 12.552], [10.112, 4.805, 11.174], [4.348, 6.246, 10.184], [10.232, 6.451, 11.076], [6.465, 2.39, 7.143], [8.079, 2.881, 11.293], [0.625, 6.653, 9.733], [7.5, 7.065, 11.604], [6.705, 4.65, 20.085], [8.446, 10.245, 19.183], [4.968, 0.713, 21.697], [8.46, 1.974, 23.276], [3.142, 1.871, 19.289], [1.196, 6.493, 19.593], [1.978, 3.5, 18.812], [6.706, 3.126, 23.705], [1.432, 5.293, 17.756], [7.408, 1.459, 16.584], [10.206, 4.56, 22.174], [7.787, 1.628, 18.807], [4.967, 5.962, 21.692], [10.213, 0.684, 23.65], [1.456, 0.718, 21.693], [4.962, 7.222, 23.273], [5.222, 5.164, 15.058], [6.391, 2.952, 15.591], [10.215, 8.375, 23.703], [8.463, 8.69, 21.89], [4.965, 8.689, 21.885], [6.492, 9.964, 20.004], [10.739, 4.664, 19.925], [4.961, 1.975, 23.276], [8.194, 8.367, 18.516], [4.939, 5.64, 19.532], [9.089, 10.559, 17.237], [5.962, 6.85, 14.21], [3.463, 7.147, 19.386], [1.457, 1.975, 23.275], [3.14, 9.824, 20.117], [1.457, 3.442, 21.883], [1.459, 7.226, 23.27], [1.845, 0.12, 17.593], [5.819, 3.363, 12.485], [8.113, 6.693, 19.601], [6.716, 0.684, 23.648], [4.96, 3.436, 21.881], [3.209, 5.933, 23.635], [10.213, 9.812, 22.177], [8.456, 5.968, 21.693], [3.208, 4.556, 22.171], [8.457, 3.441, 21.885], [1.451, 5.966, 21.69], [10.022, 7.242, 20.019], [3.2, 4.597, 20.027], [4.314, 9.504, 17.622], [0.396, 10.05, 16.214], [1.928, 9.183, 15.113], [3.21, 8.372, 23.701], [8.702, 3.183, 16.59], [4.719, 8.816, 19.373], [8.214, 5.57, 17.966], [6.71, 5.933, 23.649], [6.111, 7.267, 19.545], [6.71, 8.374, 23.707], [3.7, 1.125, 17.163], [6.716, 9.808, 22.179], [8.468, 0.717, 21.694], [1.527, 0.518, 19.537], [6.926, 4.659, 16.459], [6.708, 4.559, 22.176], [3.99, 0.725, 15.326], [10.208, 3.126, 23.703], [3.21, 0.683, 23.644], [8.462, 7.222, 23.277], [3.209, 3.124, 23.701], [0.498, 2.186, 18.892], [10.269, 10.086, 20.021], [1.462, 8.692, 21.879], [10.206, 5.934, 23.645], [3.213, 9.808, 22.176], [3.547, 8.533, 16.047], [7.681, 6.05, 15.23], [2.342, 0.64, 13.765], [2.9, 6.642, 16.136], [2.868, 3.12, 17.0], [5.434, 10.244, 14.442], [0.77, 8.115, 13.901], [9.755, 8.907, 14.999], [3.74, 4.872, 16.365], [8.934, 7.513, 16.563], [9.013, 3.457, 18.989], [5.605, 1.413, 17.583], [5.034, 3.291, 14.158], [9.504, 5.446, 13.867], [9.88, 0.724, 11.248], [5.684, 1.828, 19.802], [8.788, 9.983, 13.399], [0.43, 1.14, 15.129], [0.871, 7.736, 17.676], [5.275, 4.951, 17.674], [5.307, 8.373, 15.138], [10.51, 2.876, 15.78], [3.099, 3.032, 13.938], [7.248, 0.34, 14.938]]}, "run_times": ["melt and quench of 2 cells with the learned potential PET-MAD, 64 runs (168 atoms): 3,122 to 6,261 s each on 4 vCPUs (AMD EPYC, Intel Xeon).", "r²SCAN relaxation, 127 runs (168 atoms): 114 to 1,164 s each on 16 vCPUs (AMD EPYC, Intel Xeon).", "HSE06 single point, 4 runs (168 atoms): 612 to 856 s each on 16 vCPUs (AMD EPYC, Intel Xeon)."]}